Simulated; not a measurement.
{"formula": "C10H14N3O8P", "space_group": "P-1", "property": "effective masses", "method": {"name": "r²SCAN+rVV10 without spin–orbit coupling or phonons, as the bare bands' conductivity masses, averaged over each edge's carriers at 300 K", "program": "The DFT code and BoltzTraP2 26.3.1"}, "notes": ["A carrier's mass is the harmonic mean over directions.", "The distance to the next band is the least at one k-point, among the states within 0.1 eV of the edge.", "A density-of-states mass gives the effective density of states at 300 K, and can lie under the conductivity mass where a band isn't parabolic.", "Values are capped at 50 mₑ. A heavier mass is only rough, and the interpolation's noise can make it far too light.", "Coordinates of k are in the reciprocal axes of the conventional cell.", "The remaining notes are on the crystal's structure and ground state.", "In a crystal of molecules, the gap in r²SCAN+rVV10 was typically 35 to 45% narrower than by G₀W₀ in our tests."], "caution": "The crystal's structure or ground state is in some doubt; see the notes after the results.", "structure": {"cell": {"a": 6.791, "b": 10.573, "c": 10.597, "alpha": 107.92, "beta": 101.11, "gamma": 104.46}, "sites": [["C", "2i", 0.0252, 0.374, 0.3407], ["C", "2i", 0.1508, 0.8778, 0.9195], ["C", "2i", 0.2045, 0.3564, 0.1075], ["C", "2i", 0.2064, 0.6021, 0.9086], ["C", "2i", 0.2226, -0.0089, 0.5597], ["C", "2i", 0.2293, 0.9344, 0.4169], ["C", "2i", 0.3137, 0.0178, 0.3501], ["C", "2i", 0.3239, 0.1441, 0.624], ["C", "2i", 0.3928, 0.1629, 0.4176], ["C", "2i", 0.3948, 0.2273, 0.5542], ["H", "2i", 0.073, 0.9461, 0.7737], ["H", "2i", 0.1604, 0.4713, 0.3882], ["H", "2i", 0.0602, 0.2938, 0.3769], ["H", "2i", 0.1127, 0.6061, 0.6298], ["H", "2i", 0.1636, 0.3316, -0.0041], ["H", "2i", 0.1281, 0.4883, 0.8588], ["H", "2i", 0.1526, 0.9118, 0.0282], ["H", "2i", 0.2973, 0.4679, 0.1619], ["H", "2i", 0.2378, 0.6345, 0.0205], ["H", "2i", 0.2983, 0.2925, 0.132], ["H", "2i", 0.3136, 0.9095, 0.9134], ["H", "2i", 0.3207, 0.9706, 0.2458], ["H", "2i", 0.3552, 0.6313, 0.8835], ["H", "2i", 0.4593, 0.3408, 0.606], ["P", "2i", 0.0344, 0.6853, 0.8439], ["O", "2i", 0.019, 0.9345, 0.8504], ["O", "2i", 0.112, 0.7036, 0.3999], ["O", "2i", 0.1366, 0.7429, 0.2138], ["O", "2i", 0.1322, 0.9194, 0.6178], ["O", "2i", 0.3838, 0.1483, 0.8465], ["O", "2i", 0.3669, 0.3387, 0.8142], ["O", "2i", 0.4614, 0.6233, 0.5963], ["O", "2i", 0.5006, 0.1874, 0.2318], ["N", "2i", 0.153, 0.7847, 0.3397], ["N", "2i", 0.3581, 0.2144, 0.7712], ["N", "2i", 0.4831, 0.2475, 0.3467]], "relaxed_in": "r²SCAN+rVV10", "starting_structure": "a measured one from the Crystallography Open Database"}, "values": {"electron_mass_mₑ": 43, "electron_masses_by_direction_mₑ": {"at 10° from [111]": 27, "at 14° from [1−10]": 47, "at 26° from [10−1]": "over 50"}, "electron_density_of_states_mass_mₑ": 14, "effective_density_of_conduction_states_at_300_K_per_cm3": 1.3e+21, "conduction_bottom_at": "near k = (0.39, −0.5, 0.29)", "distance_to_the_next_conduction_band_eV": 0.22, "hole_mass_mₑ": 39, "hole_masses_by_direction_mₑ": {"at 4° from a": 15, "at 18° from c": "over 50", "at 11° from the normal to the ac plane": "over 50"}, "hole_density_of_states_mass_mₑ": 16, "effective_density_of_valence_states_at_300_K_per_cm3": 1.6e+21, "valence_top_at": "zone-boundary point k = (0.5, 0, −0.5)", "distance_to_the_next_valence_band_eV": 0.02}, "ground_state": {"method": "r²SCAN+rVV10", "program": "dft", "energy_above_hull_meV_per_atom": 550, "magnetic_order": "none"}, "notes_on_the_results": {"notes": ["Electrons, whose edge lies at a point near k = (0.39, −0.5, 0.29): 26.6 mₑ at 10° from [111], 46.7 at 14° from [1−10] and 99 at 26° from [10−1], with a harmonic mean of 43.4. Their density-of-states mass, with all bands and valleys, is 13.8 mₑ. At the edge's own wavevector, the next band lies 0.26 eV higher. Among the states within 0.1 eV of the edge, that vertical distance falls to about 0.22 eV.", "The valence band comes within 0.02 eV of its top at a point near k = (0.39, −0.5, 0.29) too.", "Holes, whose edge lies at the zone-boundary point k = (0.5, 0, −0.5): 15.3 mₑ at 4° from a, 110 at 18° from c and 340 at 11° from the normal to the ac plane, with a harmonic mean of 38.6. Their band comes within 0.02 eV of that edge at a point near k = (0.39, −0.5, 0.29), where the gap counts as direct. Their density-of-states mass, with all bands and valleys, is 15.8 mₑ. At the edge's own wavevector, the next band lies 0.06 eV lower. Among the states within 0.1 eV of the edge, that vertical distance falls to about 0.02 eV.", "The remaining notes are on the crystal's structure and ground state.", "The crystal's relaxation moved far from the starting structure.", "Its volume ends 10% smaller and its cell's a ends 8% shorter than in the measured structure from which it began. The calculation leaves out thermal and zero-point expansion."], "on_the_method": {"known_error": "We have no test on crystals of molecules or on bands as narrow as its electrons' and holes', whose masses depend strongly on the functional, and whose real carriers often hop as small polarons."}}, "run_times": {"this_property": ["r²SCAN+rVV10 single point with band energies, 5 runs (72 atoms, 16 k-points): from 10 s (bands at 1 k-point) to 2.4 min (bands at 320 k-points) on 16 vCPUs, summing to 6.0 min.", "BoltzTraP2, band interpolation and Boltzmann transport (72 atoms, 10 bands, 135 irreducible k-points): 3 s on 4 vCPUs (Intel Xeon).", "Together these used 95 vCPU-minutes."]}}